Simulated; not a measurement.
{"material": "amorphous La₂O₃", "defect": "Ge in place of La", "method": "These results are calculated by density functional theory, in the hybrid HSE06 unless a key names another functional. The film is modelled by 6 periodic cells, with no surface, which were chosen from 9 for a low energy and a wide gap. First the learned potential PET-MAD-S 1.6 quenched them from the melt at about 400 K/ps, with springs to keep hot anions from pairing. r²SCAN then aged each by keeping whichever of over 100 local disturbances lowered it, and r²SCAN+rVV10 relaxed it to zero stress. Plain r²SCAN then relaxed its atoms once more. Each site is a random La atom of a cell. The film only relaxes about the defect, and isn't melted or annealed with it, so an impurity that was there during growth may be bonded otherwise. Our plane-wave PAW DFT code relaxed each charge at fixed volume and spin, first in r²SCAN (500 eV) from distorted starts and from the neighbouring charges' structures, and then in HSE06 (450 eV) from the best of those, at Γ. Spin–orbit coupling and zero-point motion are left out. Charged cells have Kumagai and Oba's correction, and vertical levels that of Gake et al., both in our own code, with the film's dielectric constants from perturbation theory in r²SCAN, at Γ in one to three of its cells.", "known_error": "In our tests, mostly on vacancies, H and main-group guests in oxides and nitrides, a site's thermodynamic level in HSE06 moved by 0.05 eV in VASP at the same structures (root mean square), by 0.2 in a cell four times as large, and by 0.2 with 60% more starts, which moved a mean of six sites by 0.1. Most hardly moved, and a few by 1 eV or more. Those starts moved HSE06's vertical levels by 0.4 eV, and formation energies in both HSE06 and r²SCAN by 0.2, apart from two sites in Si₃N₄. Where we compared them, HSE06's gaps of such cells lay from about 1.5 eV under measured ones (SiO₂ and AlN) to about 1 over (Nb₂O₅), so whether a level near an edge is in a real film's gap isn't settled.", "check_against_measurements": "In HSE06, eleven vertical levels in amorphous oxides were 0.9 eV from measured absorption, photoemission and detrapping energies (root mean square), which misses our bar of 0.6, though an absorption also has the attraction that these leave out. The error in a change was 1.2 eV, against 2.1 for predicting none. HSE06's thermodynamic levels in two silicate glasses failed against redox potentials in melts: under 80% of pairs were in order, and changes were worse than predicting none. A melt compensates each charge and these cells don't, and the errors follow the defect's charge, by about 1 eV for each unit.", "definitions": "A level is the Fermi level at which two relaxed charges are equal in energy, whatever barrier lies between them. A vertical level keeps the atoms of its first charge, and has no attraction between electron and hole. Each method's edges are its own highest filled and lowest empty levels of the same cell with nothing added. They can be tail states, and they and the film's own traps can lie on the miscoordinated atoms that a fast quench leaves. U is the level at which a charge gains an electron less that at which it loses one. It is given only at sites where every carrier is on or beside the defect, and the spin on the Ge changes in both steps with no bond between anions made or broken, so its mean needn't be the difference of the mean levels. A carrier counts as spread if under about half of it lies in a sphere of 15 atoms' volume. So small a cell can't hold a shallow, hydrogen-like state. A state with no unpaired electron is spin-restricted. Each method has its own state of each charge, which is the lowest that it found, except that one with a spread carrier has to be 0.7 eV lower to count, and one with a carrier trapped elsewhere 0.5 eV. Charges that weren't tried can be lower, as the film itself can trap further carriers. A bond is any contact within 0.45 Å of the covalent radii's sum that no third atom bridges at over 80°. Formation energies have the Fermi level at the method's own valence edge, and exchange atoms with Ge and double hcp La. They leave out what the glass itself gained, where undoing the defect shows a gain. If the Ge held all the change, its formal valence would be the charge plus 3. An atom's spin or share is that in its Voronoi cell.", "charges_tried": ["+1", "0", "−1"], "site": "2 of 6", "place_angstrom": [11.47, 10.15, 0.89], "bonds_of_the_La_that_was_there_in_r2scan": "O at 2.29, O at 2.34, O at 2.35, O at 2.41, O at 2.42 Å", "the_host_cells_atoms_by_number_of_bonds_in_r2scan": {"La": {"5": 3, "6": 22, "7": 17}, "O": {"3": 2, "4": 45, "5": 16}}, "structure_before_relaxing_made_from_the_r2scan_host": {"lattice_angstrom": [[12.335, 0.01, 0.877], [-0.002, 11.913, -0.196], [0.878, -0.191, 12.396]], "positions_angstrom": {"La1": [11.72, 5.11, 2.46], "La2": [-0.55, 11.29, 6.89], "La3": [0.9, 1.71, 1.1], "La4": [11.91, 8.24, 10.0], "La5": [2.47, 1.95, 6.88], "La6": [9.35, 4.81, 5.57], "La7": [5.28, 7.83, 4.28], "La8": [2.35, 6.82, 10.93], "La9": [1.89, 8.21, 2.51], "La10": [5.73, 7.85, 12.79], "La11": [8.53, 6.84, 8.87], "La12": [2.26, 8.27, 6.53], "La13": [7.99, 1.18, 5.45], "La14": [11.58, 1.24, 11.37], "La15": [8.39, 9.95, 6.96], "La16": [6.01, 4.24, 5.28], "La17": [12.45, 4.73, 8.74], "La18": [10.78, 10.87, 4.15], "La19": [6.68, 4.96, 1.93], "La20": [8.9, 7.6, 3.57], "La21": [12.09, 2.6, 5.4], "La22": [7.6, 1.67, 12.26], "La23": [9.28, 2.29, 2.24], "La24": [8.81, 10.61, 10.52], "La25": [4.78, 1.64, 3.23], "La26": [5.71, 0.94, 9.25], "La27": [4.99, 11.0, 5.89], "La28": [4.18, 5.23, 8.03], "La29": [1.86, 11.37, 3.78], "La30": [7.36, 10.86, 2.18], "La31": [6.46, 4.61, 10.71], "La32": [4.02, 11.33, 0.02], "La33": [5.31, 8.68, 8.92], "La34": [8.42, 8.11, 0.33], "La35": [2.36, 10.85, 9.66], "La36": [3.16, 4.82, 1.18], "La37": [2.68, 2.66, 10.33], "La38": [10.42, 4.86, 11.69], "La39": [9.26, 2.66, 8.71], "La40": [11.43, 7.8, 6.16], "La41": [2.6, 4.99, 4.57], "O42": [13.7, 0.99, 9.83], "O43": [10.68, 9.62, 11.58], "O44": [9.04, 0.3, 3.48], "O45": [5.75, 0.48, 1.49], "O46": [4.12, 3.51, 6.28], "O47": [9.9, 0.02, 6.37], "O48": [3.83, 12.54, 10.68], "O49": [4.22, 10.81, 8.15], "O50": [10.41, 9.34, 8.23], "O51": [6.82, 8.51, 2.63], "O52": [7.16, 2.91, 3.63], "O53": [9.44, 6.22, 1.58], "O54": [1.07, 9.84, 7.94], "O55": [4.53, 5.93, 11.65], "O56": [6.68, -0.18, 10.95], "O57": [13.6, 3.72, 6.82], "O58": [6.92, 11.98, 7.09], "O59": [12.28, 0.83, 3.84], "O60": [8.77, 4.7, 9.81], "O61": [4.46, 9.42, 14.0], "O62": [2.85, 0.79, 2.04], "O63": [1.49, 7.08, 4.57], "O64": [8.97, 3.46, 13.06], "O65": [13.6, 8.9, 11.7], "O66": [9.36, 6.72, 6.78], "O67": [0.82, 0.82, 5.74], "O68": [2.44, 3.52, 12.39], "O69": [7.61, 9.08, 9.07], "O70": [3.99, 6.8, 2.36], "O71": [4.2, 6.32, 5.82], "O72": [7.81, 3.28, 6.62], "O73": [9.55, 9.46, 2.18], "O74": [2.21, 4.11, 8.59], "O75": [9.97, 7.04, 10.69], "O76": [10.15, 0.45, 9.63], "O77": [0.04, 12.14, -0.8], "O78": [4.74, 3.26, 9.47], "O79": [6.17, 6.3, 8.95], "O80": [8.75, 0.69, 0.34], "O81": [6.63, 6.41, 0.06], "O82": [4.5, 4.07, 3.35], "O83": [7.11, 6.02, 4.21], "O84": [11.06, 3.02, 0.91], "O85": [7.36, 2.37, 10.06], "O86": [0.24, 6.95, 7.19], "O87": [5.2, 3.7, 0.49], "O88": [6.73, 9.67, 0.01], "O89": [1.15, 6.62, 0.94], "O90": [3.41, 9.48, 4.81], "O91": [10.41, 3.51, 3.92], "O92": [3.61, 9.33, -1.38], "O93": [6.29, -0.03, 4.3], "O94": [11.18, 3.22, 10.17], "O95": [3.25, 7.37, 8.6], "O96": [12.62, 5.98, 11.01], "O97": [12.51, -1.95, 6.03], "O98": [9.59, 9.13, 5.15], "O99": [1.11, 3.88, 2.87], "O100": [6.24, 9.04, 6.2], "O101": [10.73, 3.74, 7.1], "O102": [12.7, 9.93, 2.89], "O103": [10.87, 6.38, 4.28], "O104": [3.54, 0.73, 5.07], "Ge105": [11.47, 10.15, 0.89]}}, "gap_in_hse06_ev": 4.82, "gap_in_r2scan_ev": 3.8, "levels": [{"charges": "+1/0", "above_valence_edge_in_hse06_ev": 4.11, "below_conduction_edge_in_hse06_ev": 0.72, "above_valence_edge_in_r2scan_ev": 3.22}, {"charges": "0/−1", "above_valence_edge_in_hse06_ev": 2.33, "below_conduction_edge_in_hse06_ev": 2.49, "above_valence_edge_in_r2scan_ev": 1.59}, {"charges": "+1/−1", "above_valence_edge_in_hse06_ev": 3.22, "below_conduction_edge_in_hse06_ev": 1.61, "above_valence_edge_in_r2scan_ev": 2.4}], "vertical_levels": [{"from_charge": "0", "to_charge": "+1", "above_valence_edge_in_hse06_ev": 0.7, "below_conduction_edge_in_hse06_ev": 4.12}, {"from_charge": "0", "to_charge": "−1", "above_valence_edge_in_hse06_ev": 3.64, "below_conduction_edge_in_hse06_ev": 1.19}, {"from_charge": "−1", "to_charge": "0", "above_valence_edge_in_hse06_ev": 1.11, "below_conduction_edge_in_hse06_ev": 3.72}], "u_by_charge_in_hse06_ev": {"0": -1.78}, "states_in_hse06": [{"charge": "+1", "unpaired_electrons": 0, "lowest_of_the_charges_tried_at_fermi_levels": "below 3.22 eV", "formation_energy_in_r2scan_ev": 1.77, "correction_included_in_hse06_ev": -0.06, "bonds_of_the_added_Ge": "O at 1.73, O at 1.77, O at 1.77, O at 1.79 Å", "unpaired_electrons_tried_in_either_method": [0], "starts": {"HSE06": 1, "r²SCAN": 11}, "largest_force_ev_per_angstrom": 0.024, "relaxed_positions_of_atoms_that_moved_over_0.15_angstrom": {"La1": [11.54, 5.22, 2.67], "La2": [-0.58, 11.61, 7.24], "La3": [0.89, 1.85, 1.37], "La5": [2.68, 1.87, 6.84], "La6": [9.35, 4.97, 5.76], "La7": [5.07, 7.6, 4.16], "La8": [2.23, 6.54, 10.83], "La9": [1.71, 8.19, 2.3], "La12": [2.34, 8.14, 6.52], "La13": [8.12, 1.25, 5.51], "La14": [11.47, 1.22, 11.66], "La18": [10.91, 10.68, 3.57], "La19": [6.89, 5.12, 1.92], "La20": [8.51, 7.87, 4.11], "La21": [11.85, 2.34, 5.74], "La23": [9.26, 2.45, 2.39], "La24": [8.78, 10.4, 10.61], "La26": [5.77, 0.75, 9.18], "La27": [5.22, 10.87, 5.71], "La30": [7.51, 11.19, 2.09], "La31": [6.54, 4.74, 10.81], "La33": [5.24, 8.57, 9.12], "La34": [8.57, 8.09, 0.64], "La35": [2.41, 10.79, 9.41], "La37": [2.61, 2.45, 10.26], "La38": [10.29, 4.97, 11.66], "La40": [11.57, 7.9, 6.01], "La41": [2.44, 4.86, 4.58], "O42": [13.48, 0.84, 9.9], "O43": [11.11, 9.73, 11.97], "O44": [9.21, 0.45, 3.61], "O45": [5.67, 0.59, 1.4], "O46": [3.93, 3.67, 6.16], "O47": [10.19, 1.03, 6.89], "O48": [3.85, 12.31, 10.52], "O49": [4.34, 10.58, 8.01], "O50": [10.36, 9.73, 8.5], "O51": [6.66, 7.66, 2.39], "O53": [9.35, 6.0, 1.65], "O54": [1.02, 9.83, 7.72], "O56": [6.85, -0.22, 10.95], "O57": [13.52, 3.56, 7.01], "O58": [7.07, 11.86, 7.0], "O59": [12.38, 0.67, 4.04], "O61": [4.28, 9.44, 13.99], "O63": [1.43, 6.98, 4.46], "O65": [13.7, 8.95, 11.53], "O66": [9.23, 7.18, 6.72], "O67": [0.92, 0.62, 5.86], "O68": [2.96, 3.04, 12.34], "O70": [3.76, 6.87, 2.29], "O71": [4.0, 6.39, 5.92], "O73": [9.07, 9.47, 2.49], "O74": [2.27, 4.61, 9.23], "O75": [9.75, 7.57, 10.67], "O76": [10.05, 0.51, 10.0], "O77": [0.0, 11.79, -0.77], "O78": [4.25, 2.54, 8.72], "O80": [8.64, 0.73, 0.67], "O81": [6.77, 6.36, -0.11], "O83": [7.14, 5.91, 4.5], "O84": [11.23, 2.88, 1.17], "O85": [7.17, 2.49, 10.0], "O87": [5.33, 3.83, 0.53], "O88": [6.92, 9.67, 0.2], "O89": [1.02, 6.38, 0.82], "O90": [3.59, 9.35, 4.92], "O91": [10.37, 3.56, 4.21], "O92": [3.88, 9.34, -1.24], "O93": [6.37, 0.14, 4.23], "O94": [11.21, 3.23, 10.32], "O96": [12.32, 6.14, 10.95], "O97": [12.78, -2.3, 4.95], "O98": [9.91, 9.52, 5.28], "O100": [6.76, 9.04, 5.36], "O101": [10.7, 4.02, 7.35], "O102": [12.17, 9.53, 1.88], "O103": [10.69, 6.54, 4.36], "O104": [3.73, 0.71, 5.15], "Ge105": [11.84, 10.11, 0.28]}}, {"charge": "0", "unpaired_electrons": 1, "carriers": "on or beside the defect", "formation_energy_in_r2scan_ev": 4.99, "bonds_of_the_added_Ge": "O at 1.75, O at 1.79, O at 1.79 Å", "atoms_with_most_spin": [{"atom": "Ge105", "spin": 0.49}, {"atom": "O102", "spin": 0.13, "from_the_added_atom_angstrom": 1.7, "bonds": "Ge at 1.75, La at 2.44, La at 2.49 Å"}, {"atom": "O77", "spin": 0.11, "from_the_added_atom_angstrom": 1.8, "bonds": "Ge at 1.79, La at 2.61, La at 2.69, La at 2.88 Å"}, {"atom": "O65", "spin": 0.1, "from_the_added_atom_angstrom": 1.8, "bonds": "Ge at 1.79, La at 2.49, La at 2.55, La at 2.58 Å"}], "other_minima": [{"uncorrected_energy_over_this_in_hse06_ev": 0.18, "unpaired_electrons": 1, "carriers": "some trapped elsewhere in the film"}, {"uncorrected_energy_over_this_in_hse06_ev": 0.21, "unpaired_electrons": 1}], "unpaired_electrons_tried_in_either_method": [1], "starts": {"HSE06": 3, "r²SCAN": 20}, "largest_force_ev_per_angstrom": 0.042, "relaxed_positions_of_atoms_that_moved_over_0.15_angstrom": {"La1": [11.58, 5.19, 2.74], "La2": [-0.52, 11.49, 7.19], "La3": [0.86, 1.85, 1.33], "La4": [11.89, 8.46, 9.85], "La5": [2.65, 1.85, 6.82], "La6": [9.32, 4.97, 5.76], "La7": [5.12, 7.58, 4.16], "La8": [2.2, 6.56, 10.84], "La9": [1.77, 8.18, 2.39], "La12": [2.37, 8.09, 6.48], "La13": [8.11, 1.23, 5.54], "La14": [11.35, 0.95, 11.55], "La15": [8.45, 9.79, 6.86], "La18": [10.92, 10.65, 3.51], "La19": [6.84, 5.04, 1.94], "La20": [8.57, 7.78, 3.92], "La21": [11.81, 2.32, 5.78], "La22": [7.67, 1.65, 12.09], "La23": [9.26, 2.38, 2.42], "La24": [8.7, 10.42, 10.57], "La26": [5.71, 0.78, 9.14], "La27": [5.19, 10.86, 5.67], "La30": [7.48, 11.1, 2.09], "La31": [6.55, 4.75, 10.84], "La33": [5.25, 8.57, 9.1], "La34": [8.47, 7.95, 0.53], "La35": [2.4, 10.81, 9.36], "La37": [2.52, 2.47, 10.22], "La38": [10.6, 4.62, 11.88], "La40": [11.5, 7.97, 6.09], "La41": [2.45, 4.84, 4.59], "O42": [13.67, 0.85, 9.71], "O43": [11.39, 10.77, 10.42], "O44": [9.19, 0.36, 3.65], "O45": [5.7, 0.57, 1.37], "O46": [3.92, 3.67, 6.16], "O47": [10.18, 1.03, 6.95], "O48": [3.81, 12.35, 10.47], "O49": [4.36, 10.58, 7.99], "O50": [10.58, 9.53, 7.9], "O51": [6.67, 7.7, 2.34], "O53": [9.29, 5.98, 1.7], "O54": [1.16, 9.8, 7.59], "O57": [13.49, 3.56, 7.02], "O58": [7.04, 11.83, 6.96], "O59": [12.33, 0.69, 4.01], "O60": [9.02, 4.83, 10.02], "O63": [1.44, 6.95, 4.5], "O65": [13.69, 9.0, 11.57], "O66": [9.14, 7.13, 6.77], "O67": [0.92, 0.61, 5.8], "O68": [2.89, 3.06, 12.32], "O69": [7.56, 9.07, 8.9], "O70": [3.77, 6.83, 2.29], "O71": [4.07, 6.35, 5.93], "O73": [9.17, 9.39, 2.28], "O74": [2.23, 4.66, 9.24], "O75": [9.7, 8.15, 10.63], "O76": [9.42, 0.85, 10.26], "O77": [0.14, 11.91, -0.68], "O78": [4.19, 2.6, 8.71], "O80": [8.68, 0.61, 0.74], "O81": [6.72, 6.41, -0.1], "O83": [7.11, 5.89, 4.44], "O84": [11.12, 3.16, 1.17], "O85": [7.06, 2.58, 9.97], "O87": [5.32, 3.82, 0.51], "O88": [6.92, 9.68, 0.16], "O89": [1.02, 6.42, 0.85], "O90": [3.59, 9.31, 4.86], "O91": [10.36, 3.51, 4.23], "O92": [3.84, 9.33, -1.25], "O93": [6.36, 0.13, 4.21], "O94": [11.38, 3.07, 10.3], "O96": [12.23, 6.2, 11.03], "O97": [12.75, -2.29, 5.02], "O98": [9.83, 9.41, 5.08], "O100": [6.76, 9.04, 5.24], "O101": [10.67, 4.06, 7.35], "O102": [12.6, 9.71, 1.99], "O103": [10.66, 6.51, 4.4], "O104": [3.71, 0.69, 5.09], "Ge105": [12.01, 10.2, 0.42]}}, {"charge": "−1", "unpaired_electrons": 0, "carriers": "on or beside the defect", "lowest_of_the_charges_tried_at_fermi_levels": "above 3.22 eV", "formation_energy_in_r2scan_ev": 6.57, "correction_included_in_hse06_ev": 0.16, "bonds_of_the_added_Ge": "O at 1.83, O at 1.89, O at 1.92 Å", "other_minima": [{"uncorrected_energy_over_this_in_hse06_ev": 0.13, "unpaired_electrons": 0}], "unpaired_electrons_tried_in_either_method": [0, 2], "starts": {"HSE06": 2, "r²SCAN": 32}, "largest_force_ev_per_angstrom": 0.022, "relaxed_positions_of_atoms_that_moved_over_0.15_angstrom": {"La1": [11.61, 5.16, 2.76], "La2": [-0.49, 11.48, 7.13], "La3": [0.84, 1.76, 1.26], "La4": [11.91, 8.5, 9.89], "La5": [2.65, 1.86, 6.82], "La6": [9.31, 4.97, 5.78], "La7": [5.11, 7.61, 4.15], "La8": [2.2, 6.62, 10.85], "La9": [1.79, 8.22, 2.36], "La10": [5.82, 7.85, 12.91], "La12": [2.37, 8.11, 6.5], "La13": [8.13, 1.24, 5.54], "La14": [11.37, 0.93, 11.55], "La15": [8.48, 9.81, 6.85], "La18": [10.95, 10.62, 3.45], "La19": [6.88, 5.07, 1.93], "La20": [8.56, 7.77, 3.96], "La21": [11.83, 2.35, 5.74], "La22": [7.67, 1.66, 12.09], "La23": [9.26, 2.37, 2.42], "La24": [8.7, 10.45, 10.57], "La26": [5.69, 0.79, 9.16], "La27": [5.2, 10.88, 5.69], "La30": [7.48, 11.11, 2.11], "La31": [6.57, 4.77, 10.84], "La33": [5.26, 8.61, 9.11], "La34": [8.55, 7.99, 0.54], "La35": [2.36, 10.85, 9.45], "La37": [2.51, 2.5, 10.22], "La38": [10.61, 4.62, 11.89], "La40": [11.52, 7.96, 6.09], "La41": [2.44, 4.86, 4.59], "O42": [13.69, 0.9, 9.69], "O43": [11.36, 10.84, 10.28], "O44": [9.21, 0.35, 3.65], "O45": [5.69, 0.58, 1.37], "O46": [3.92, 3.69, 6.18], "O47": [10.19, 1.05, 6.95], "O48": [3.82, 12.39, 10.5], "O49": [4.38, 10.62, 8.03], "O50": [10.6, 9.51, 7.86], "O51": [6.67, 7.68, 2.35], "O53": [9.28, 5.99, 1.7], "O54": [1.19, 9.82, 7.61], "O57": [13.49, 3.58, 7.03], "O58": [7.06, 11.84, 6.97], "O59": [12.32, 0.7, 3.99], "O60": [9.04, 4.84, 10.0], "O65": [13.74, 9.0, 11.57], "O66": [9.12, 7.15, 6.77], "O67": [0.94, 0.64, 5.77], "O68": [2.84, 3.09, 12.34], "O69": [7.57, 9.1, 8.9], "O70": [3.78, 6.82, 2.28], "O71": [4.09, 6.37, 5.92], "O73": [9.1, 9.38, 2.35], "O74": [2.23, 4.69, 9.23], "O75": [9.71, 8.19, 10.62], "O76": [9.37, 0.9, 10.3], "O77": [0.13, 11.93, -0.75], "O78": [4.2, 2.62, 8.72], "O80": [8.66, 0.62, 0.75], "O81": [6.78, 6.43, -0.12], "O83": [7.09, 5.89, 4.44], "O84": [11.11, 3.17, 1.2], "O85": [7.05, 2.61, 9.98], "O87": [5.32, 3.86, 0.51], "O88": [6.96, 9.69, 0.16], "O89": [1.03, 6.44, 0.86], "O90": [3.6, 9.34, 4.89], "O91": [10.32, 3.5, 4.25], "O92": [3.88, 9.33, -1.23], "O93": [6.36, 0.15, 4.22], "O94": [11.4, 3.08, 10.31], "O96": [12.22, 6.21, 11.05], "O97": [12.75, -2.27, 5.05], "O98": [9.85, 9.41, 5.07], "O100": [6.76, 9.05, 5.25], "O101": [10.68, 4.08, 7.35], "O102": [12.78, 9.81, 2.0], "O103": [10.66, 6.5, 4.41], "O104": [3.72, 0.69, 5.09], "Ge105": [11.86, 10.14, 0.46]}}]}